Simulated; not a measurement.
{"formula": "K3La3SnS8", "space_group": "R-3m", "property": "effective masses", "method": {"name": "r²SCAN+rVV10 without spin–orbit coupling or phonons, as the bare bands' conductivity masses, averaged over each edge's carriers at 300 K", "program": "The DFT code and BoltzTraP2 26.3.1", "known_error": "In our tests against HSE06 with spin–orbit coupling, r²SCAN's mean masses were 8% off for the electrons of 12 semiconductors and 13% off for the holes of nine, which were mostly too light."}, "notes": ["A carrier's mass is the harmonic mean over directions.", "The distance to the next band is the least at one k-point, among the states within 0.1 eV of the edge.", "Spin–orbit coupling on its heavy atoms can change the masses markedly.", "Spin–orbit coupling splits a degenerate valence top, and can make the holes' density-of-states mass lighter.", "The remaining notes are on the crystal's structure and ground state.", "The gap in r²SCAN+rVV10 is typically 20 to 30% too narrow, by our tests."], "values": {"electron_mass_mₑ": 0.44, "electron_masses_by_direction_mₑ": {"in the ab plane": 0.33, "along c": 1.3}, "electron_density_of_states_mass_mₑ": 0.49, "effective_density_of_conduction_states_at_300_K_per_cm3": 8.7e+18, "conduction_bottom_at": "Γ", "distance_to_the_next_conduction_band_eV": 1.94, "hole_mass_mₑ": 2.1, "hole_masses_by_direction_mₑ": {"in the ab plane": 1.5, "along c": 7.3}, "hole_density_of_states_mass_mₑ": 4.1, "effective_density_of_valence_states_at_300_K_per_cm3": 2.1e+20, "valence_top_at": "Γ", "distance_to_the_next_valence_band_eV": 0.0}, "structure": {"cell": {"a": 8.324, "c": 22.122}, "sites": [["K", "9d", 0.5, 0, 0.5], ["La", "9e", 0.5, 0, 0], ["Sn", "3a", 0, 0, 0], ["S", "6c", 0, 0, 0.2629], ["S", "18h", 0.151, 0.849, 0.0662]], "relaxed_in": "r²SCAN+rVV10", "starting_structure": "a calculated one from the Alexandria database"}, "ground_state": {"method": "r²SCAN+rVV10", "program": "dft", "energy_above_hull_meV_per_atom": 65, "magnetic_order": "none"}, "notes_on_the_results": {"notes": ["Two bands meet at the valence top, to within 5 meV."]}, "run_times": {"this_property": ["r²SCAN+rVV10 single point with band energies, 6 runs (15 atoms, 25 k-points): from 10 s (bands at 19 k-points) to 31 s (bands at 320 k-points) on 16 vCPUs, summing to 2.3 min.", "BoltzTraP2, band interpolation and Boltzmann transport (15 atoms, 9 bands, 444 irreducible k-points): 9 s on 4 vCPUs (Intel Xeon).", "Together these used 37 vCPU-minutes."]}}